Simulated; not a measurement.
{"formula": "FeC7N4H5Cl2", "space_group": "P2_1/c", "property": "a calculation that gave no result", "of": {"calculation": "magnetocrystalline anisotropy", "settings": {"functional": "r2SCAN", "self-consistent": false}}, "method": {"name": "magnetocrystalline anisotropy, for the crystal as relaxed in r²SCAN+rVV10", "program": "dft"}, "notes": ["The remaining notes are on the crystal's structure and ground state.", "Without a U, the gap in r²SCAN+rVV10 of a compound with moments on an open d shell can be several times too narrow.", "r²SCAN+rVV10 can choose the wrong magnetic order, or give one to a crystal that really has none."], "caution": "The crystal's structure or ground state is in some doubt; see the notes after the results.", "structure": {"cell": {"a": 14.343, "b": 9.038, "c": 6.548, "beta": 92.65}, "sites": [["Fe", "4e", 0.231, 0.1603, 0.1915], ["C", "4e", 0.0357, 0.5469, 0.546], ["C", "4e", 0.1592, 0.6456, 0.6713], ["C", "4e", 0.2558, 0.6636, 0.7414], ["C", "4e", 0.2964, 0.6977, 0.2728], ["C", "4e", 0.3909, 0.691, 0.3241], ["C", "4e", 0.3957, 0.5449, 0.8132], ["C", "4e", 0.4418, 0.6782, 0.8429], ["N", "4e", 0.0206, 0.6896, 0.5881], ["N", "4e", 0.0977, 0.7451, 0.165], ["N", "4e", 0.1248, 0.5134, 0.5997], ["N", "4e", 0.3041, 0.5367, 0.7636], ["H", "4e", 0.0393, 0.2507, 0.9444], ["H", "4e", 0.2544, 0.5985, 0.2523], ["H", "4e", 0.424, 0.5843, 0.3487], ["H", "4e", 0.4315, 0.0605, 0.328], ["H", "4e", 0.4838, 0.1801, 0.6207], ["Cl", "4e", 0.1487, 0.1327, 0.5458], ["Cl", "4e", 0.3352, 0.1838, 0.8962]], "relaxed_in": "r²SCAN+rVV10", "starting_structure": "a measured one from the Crystallography Open Database"}, "ground_state": {"method": "r²SCAN+rVV10", "program": "dft", "energy_above_hull_meV_per_atom": 189, "magnetic_order": "antiferromagnetic", "kind_of_order_is_decided_in_this_method": false}, "notes_on_the_results": {"notes": ["The anisotropy is not settled, since the spins' response to spin–orbit coupling comes out unstable. An unstable response may be the method's fault, or the calculated collinear order may be no minimum.", "The remaining notes are on the crystal's structure and ground state.", "Its volume ends 5% smaller than in the measured structure from which it began. The calculation leaves out thermal and zero-point expansion.", "The magnetic order is undecided, since the lowest states are too close to rank with confidence."]}, "run_times": {"this_calculation": ["r²SCAN single point with force-theorem magnetic anisotropy, stopped by an error, 3 runs (76 atoms, 16 k-points, spin-polarised): 10 to 19 min each on 16 vCPUs (Intel Xeon), summing to 41 min."]}}